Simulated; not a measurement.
{"material": "GaN with Mg on 12.5% of the cation sites and Sn on 12.5% of the cation sites, stress-free", "series": ["GaN with 6 Mg on cation sites and 6 X on cation sites, in a cell of 48 formula units, stress-free: the element X changes", "GaN with 6 X on cation sites and 6 Sn on cation sites, in a cell of 48 formula units, stress-free: the element X changes", "GaN with n Mg on cation sites and n Sn on cation sites, in a cell of 48 formula units, stress-free: the number n changes"], "method": "Plane-wave PAW DFT in our DFT code, with static nuclei, in a neutral periodic cell of 48 formula units, Ga36Mg6Sn6N48. Structures were searched with the learned potential PET-MAD, which also proposed the steps, and relaxed on r²SCAN+rVV10's forces at the k-point (¼, ¼, ¼). Values in r²SCAN, PBEsol and LDA are each relaxed again in that functional, on its own lattice, and HSE06's are single points on the r²SCAN+rVV10 structures. Energies, gaps and charges are taken on four k-points that include Γ, after a search for lower electronic states, which also tries spin in the main method, and in the others if the gap is narrow. A gap is between the last filled and the first empty level there, a defect's included. The smooth cutoff is centred at 570 eV, or 510 eV in HSE06. The cell's size and c/a are free, and it keeps its hexagonal shape. The cations are in one fixed quasi-random arrangement. Coordinations are Hoppe's effective ones, with their weighted bond lengths. The dopants' and vacancies' sites aren't searched again in the reversed state, so it can differ in energy. Uniform reversal is a climbing elastic band on which the columns of atoms along c are held in step. The atoms are otherwise free. A barrier is its top over the starting state. That top wasn't tested for a second unstable direction, so a lower way may lie beside it. The polarisation is half the charge that a reversal moves along c, by Berry phases. Those phases, and the images' and the reversed state's energies, are at (¼, ¼, ¼). The steepest slope is the field along c at which the band's own path would run downhill throughout. Nothing is relaxed in a field, so it only estimates the intrinsic coercive field. Real films switch by nuclei and moving walls, at lower fields. The free path holds no atoms, and its barrier depends on the cell's size. It was searched with PET-MAD, on which its way between the saddles rests. The other methods have only the saddle that is highest in the main one.", "known_errors": ["The checks against measurements give mean differences, for r²SCAN+rVV10 unless another method is named. Our marks were set beforehand. A value's is in brackets, and changes between compositions or stresses have to be within 50% of their size, with 80% going the right way.", "The polarisation, against the remanent one of AlScN, AlBN, AlYN, AlGdN, GaScN and ZnMgO films: 7% off on 15 values (mark 10%); the changes are 37% off; 6 of 6 go the right way. This met our marks.", "The steepest slope of a uniform reversal's energy against its polarisation, in stress-free cells, against alloy films' coercive fields: 4.0 times as large on 9 values (mark 50%). This missed our marks. In clamped AlScN it's 6 times. Films switch by nuclei and moving walls.", "That slope's relative changes, against those of coercive fields: the changes are 39% off; 12 of 14 go the right way. This met our marks.", "Barriers have no measured values. Other dopants weren't checked, nor the effects of vacancies.", "VASP's r²SCAN+rVV10 differs by 1% on 6 barriers (of 228 meV per formula unit on average).", "In undoped crystals, on 24 barriers (of 409 meV per formula unit on average), the differences from the RPA are 3% for r²SCAN+rVV10, 4% for r²SCAN, 8% for PBEsol, 4% for LDA and 2% for HSE06.", "The free path is searched twice, the second time harder, and the lower sound one is kept. ", "Our DFT code warns that the Berry phases' mesh is coarse, but 2×2×4 k-points changed 7 polarisations by 0.2% at most.", "Another quasi-random arrangement of the dopants changed 12 uniform barriers by 4% on average, and 19 meV per formula unit at most."], "starting_state": {"r²SCAN+rVV10": {"a_A": 3.241, "c_A": 5.243, "c_over_a": 1.618, "mean_u": 0.3787, "least_and_most_buckling_of_a_column_A": [0.53, 0.71], "volume_per_cation_site_A3": 23.84, "by_element": {"Ga": {"coordination": 3.9, "bond_A": 1.951, "bader_charge_e": 1.66}, "Sn": {"coordination": 4.0, "bond_A": 2.052, "bader_charge_e": 2.03}, "Mg": {"coordination": 4.0, "bond_A": 2.052, "bader_charge_e": 1.7}, "N": {"coordination": 3.9, "bond_A": 1.973, "bader_charge_e": -1.71}}}, "gap_eV": {"r²SCAN+rVV10": 1.25, "HSE06": 2.09}}, "uniform_reversal": {"by the layered hexagonal structure": {"motion": "Each buckled layer flattens, and buckles the other way.", "barrier_meV_per_formula_unit": {"r²SCAN+rVV10": 366.6, "r²SCAN": 374.6, "PBEsol": 350.9, "LDA": 362.7, "HSE06": 372.6}, "polarisation_uC_per_cm2": {"r²SCAN+rVV10": 127.6, "r²SCAN": 127.0, "PBEsol": 127.2, "LDA": 129.8}, "steepest_slope_as_a_field_there_and_back_MV_per_cm": {"r²SCAN+rVV10": [32.8, 32.9], "r²SCAN": [33.2, 33.2], "PBEsol": [31.7, 31.7], "LDA": [32.7, 32.8]}, "reversed_state's_energy_meV_per_formula_unit": {"r²SCAN+rVV10": -1.9, "r²SCAN": -1.7, "PBEsol": -1.8, "LDA": -2.2}, "r²SCAN+rVV10": {"anions'_mean_travel_against_the_cations_A": 1.272, "effective_charge_of_an_anion_over_that_travel_e": -2.98, "images": {"charge_switched_uC_per_cm2": [0.0, 7.2, 18.1, 35.1, 60.3, 92.0, 127.2, 162.7, 194.6, 219.9, 236.9, 247.9, 255.1], "energy_meV_per_formula_unit": [0.0, 20.1, 73.1, 151.1, 246.4, 332.2, 367.4, 332.0, 245.4, 149.5, 71.2, 18.2, -1.9], "largest_force_left_eV_per_A": 0.05}}, "top": {"r²SCAN+rVV10": {"a_A": 3.38, "c_A": 4.67, "c_over_a": 1.381, "mean_u": 0.4998, "least_and_most_buckling_of_a_column_A": [0.0, 0.01], "volume_per_cation_site_A3": 23.11, "by_element": {"Ga": {"coordination": 3.6, "bond_A": 1.957, "bader_charge_e": 1.69}, "Sn": {"coordination": 4.5, "bond_A": 2.086, "bader_charge_e": 2.14}, "Mg": {"coordination": 4.1, "bond_A": 2.09, "bader_charge_e": 1.71}, "N": {"coordination": 3.7, "bond_A": 1.986, "bader_charge_e": -1.75}}}, "gap_eV": {"r²SCAN+rVV10": 1.11, "HSE06": 1.91}}}}, "lowest_free_path_found": {"search": "PET-MAD relaxed 10 paths, towards 1 reversed state. The one that was kept, by its r²SCAN+rVV10 top, began as the route by the layered hexagonal structure, taken by single columns. It has 18 high summits in PET-MAD, of which r²SCAN+rVV10 refined 1.", "barrier_meV_per_formula_unit": {"r²SCAN+rVV10": 100.0, "r²SCAN": 94.5, "PBEsol": 93.7, "LDA": 100.0, "HSE06": 91.5}, "r²SCAN+rVV10": {"barrier_eV_per_cell": 4.8, "barrier_over_the_lowest_uniform_one": 0.27, "columns_at_the_top": {"under a fifth of the way": 8, "on their way": 1, "over four fifths of the way": 15}}, "top": {"r²SCAN+rVV10": {"a_A": 3.253, "c_A": 5.32, "c_over_a": 1.635, "mean_u": 0.5374, "least_and_most_buckling_of_a_column_A": [-0.7, 0.75], "volume_per_cation_site_A3": 24.38, "by_element": {"Ga": {"coordination": 3.9, "bond_A": 1.946, "bader_charge_e": 1.66}, "Sn": {"coordination": 4.0, "bond_A": 2.05, "bader_charge_e": 2.03}, "Mg": {"coordination": 3.9, "bond_A": 2.053, "bader_charge_e": 1.7}, "N": {"coordination": 3.9, "bond_A": 1.969, "bader_charge_e": -1.71}}}, "gap_eV": {"r²SCAN+rVV10": 1.25, "HSE06": 2.08}}}, "changes": {"from": "GaN, stress-free", "the barrier to uniform reversal by the layered hexagonal structure, in meV per formula unit": {"r²SCAN+rVV10": -123.6, "r²SCAN": -120.8, "PBEsol": -117.2, "LDA": -124.3, "HSE06": -117.1, "methods_agree_on_the_sign": "yes"}, "the barrier on the lowest free path found, in meV per formula unit": {"r²SCAN+rVV10": -26.2, "r²SCAN": -25.5, "PBEsol": -24.8, "LDA": -26.6, "HSE06": -24.9, "methods_agree_on_the_sign": "yes"}, "the polarisation that reverses by the layered hexagonal structure, in μC/cm²": {"r²SCAN+rVV10": -6.6, "r²SCAN": -6.5, "PBEsol": -6.5, "LDA": -6.8, "methods_agree_on_the_sign": "yes"}}, "r²SCAN+rVV10_structure_at_the_top_by_the_layered_hexagonal_structure": {"cell_A": [[10.141, 0.0, 0.0], [0.0, 11.71, 0.0], [0.0, 0.0, 9.339]], "fractional_positions": {"Ga": "0.9989 0.0019 0.9700; 0.1640 0.2486 0.9605; 0.0032 0.1647 0.2232; 0.1649 0.4104 0.2141; 0.9962 0.9984 0.4693; 0.1653 0.2473 0.4790; 0.9984 0.1663 0.7163; 0.1582 0.4129 0.7244; 0.9996 0.4989 0.9631; 0.9999 0.6677 0.2285; 0.1677 0.9248 0.2276; 0.9978 0.4998 0.4763; 0.1610 0.7549 0.4789; 0.9955 0.6665 0.7115; 0.1664 0.9232 0.7118; 0.3309 0.1665 0.2273; 0.4996 0.4101 0.2218; 0.5020 0.2459 0.4821; 0.3310 0.4975 0.9544; 0.5043 0.7509 0.9487; 0.4981 0.9237 0.2081; 0.5057 0.7572 0.4911; 0.5006 0.9207 0.7302; 0.8362 0.2473 0.9642; 0.6660 0.1616 0.2196; 0.6672 0.9961 0.4703; 0.8323 0.2437 0.4753; 0.6705 0.1616 0.7209; 0.8358 0.4141 0.7187; 0.6681 0.5020 0.9507; 0.8359 0.7521 0.9633; 0.8347 0.9220 0.2117; 0.6697 0.5001 0.4887; 0.8353 0.7563 0.4761; 0.6749 0.6705 0.7186; 0.8347 0.9207 0.7274", "Sn": "0.1599 0.7547 0.9593; 0.4995 0.2504 0.9581; 0.3332 0.6668 0.2204; 0.3307 0.4951 0.4856; 0.8340 0.4126 0.2206; 0.6685 0.6698 0.2210", "Mg": "0.3327 0.0007 0.9650; 0.3371 0.9994 0.4736; 0.3311 0.1635 0.7127; 0.5037 0.4157 0.7187; 0.3321 0.6696 0.7187; 0.6688 0.9962 0.9694", "N": "0.9990 0.0027 0.2212; 0.1629 0.2493 0.2191; 0.9995 0.1647 0.4723; 0.1545 0.4128 0.4648; 0.9992 0.0023 0.7179; 0.1561 0.2530 0.7201; 0.9982 0.1675 0.9671; 0.1650 0.4183 0.9732; 0.0064 0.5043 0.2197; 0.1591 0.7536 0.2121; 0.9995 0.6650 0.4720; 0.1568 0.9134 0.4624; 0.9962 0.5003 0.7194; 0.1554 0.7543 0.7255; 0.9904 0.6598 0.9680; 0.1587 0.9231 0.9772; 0.3339 0.0020 0.2230; 0.5019 0.2485 0.2128; 0.3337 0.1781 0.4632; 0.5103 0.4135 0.4702; 0.3324 0.9915 0.7155; 0.5114 0.2443 0.7263; 0.3247 0.1725 0.9763; 0.4998 0.4282 0.9698; 0.3329 0.4907 0.2283; 0.4998 0.7585 0.2208; 0.3319 0.6741 0.4628; 0.5096 0.9135 0.4709; 0.3208 0.4952 0.7123; 0.5115 0.7485 0.7194; 0.3373 0.6616 0.9764; 0.4999 0.9076 0.9669; 0.6677 0.9982 0.2207; 0.8351 0.2406 0.2264; 0.6662 0.1645 0.4645; 0.8331 0.4156 0.4625; 0.6707 0.9997 0.7181; 0.8330 0.2514 0.7132; 0.6762 0.1697 0.9756; 0.8338 0.4154 0.9769; 0.6591 0.4963 0.2181; 0.8427 0.7553 0.2251; 0.6697 0.6650 0.4620; 0.8336 0.9176 0.4692; 0.6796 0.5064 0.7211; 0.8351 0.7531 0.7144; 0.6712 0.6663 0.9775; 0.8426 0.9115 0.9694"}}, "run_times": ["one route's r²SCAN+rVV10 relaxations and elastic bands in our DFT code, with starts and steps from PET-MAD (96 atoms): 842 s on 8 vCPUs (AMD EPYC 9755).", "a search for paths with PET-MAD, and its r²SCAN+rVV10 saddles in our DFT code, 2 runs (96 atoms): 2,138 to 4,571 s each on 16 vCPUs (Intel Xeon 6975P-C).", "r²SCAN+rVV10 single points in our DFT code, with a search for lower electronic states and Bader charges (96 atoms): 842 s on 8 vCPUs (AMD EPYC 9755).", "the phases, bands and saddle relaxed again in r²SCAN, in our DFT code, with steps from PET-MAD (96 atoms): 609 s on 8 vCPUs (AMD EPYC 9755).", "r²SCAN single points in our DFT code, with a search for lower electronic states (96 atoms): 225 s on 8 vCPUs (AMD EPYC 9755).", "the phases, bands and saddle relaxed again in PBEsol, in our DFT code, with steps from PET-MAD (96 atoms): 468 s on 8 vCPUs (AMD EPYC 9755).", "PBEsol single points in our DFT code, with a search for lower electronic states (96 atoms): 343 s on 8 vCPUs (AMD EPYC 9755).", "the phases, bands and saddle relaxed again in LDA, in our DFT code, with steps from PET-MAD (96 atoms): 591 s on 8 vCPUs (AMD EPYC 9755).", "LDA single points in our DFT code, with a search for lower electronic states (96 atoms): 138 s on 8 vCPUs (AMD EPYC 9755).", "HSE06 single points in our DFT code, with a search for lower electronic states (96 atoms): 128 s on one H100.", "r²SCAN+rVV10 single points in our DFT code, with a search for lower electronic states and Berry phases (96 atoms): 328 s on 8 vCPUs (AMD EPYC 9755).", "r²SCAN single points in our DFT code, with a search for lower electronic states and Berry phases (96 atoms): 240 s on 8 vCPUs (AMD EPYC 9755).", "PBEsol single points in our DFT code, with a search for lower electronic states and Berry phases (96 atoms): 169 s on 8 vCPUs (AMD EPYC 9755).", "LDA single points in our DFT code, with a search for lower electronic states and Berry phases (96 atoms): 201 s on 8 vCPUs (AMD EPYC 9755)."]}